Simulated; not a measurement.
{"formula": "Ti3AlN", "space_group": "Cmcm", "property": "optical response and colour of a metal", "method": {"name": "r²SCAN", "program": "dft", "known_error": "In our tests on 21 metals, its reflectance near 633 nm missed the measured one by 4 percentage points in the median, but by 19 to 28 in copper, TiN and AuAl₂, and in an earlier test by 38 in VN."}, "notes": ["The spectrum is that of independent particles, without local fields or spin–orbit coupling. The free electrons' damping isn't calculated, but taken as 0.1 eV. The transitions between bands are smeared by 0.1 eV, and their lifetimes, which would smooth peaks and dips, are left out.", "A reflectance is a flat surface's at normal incidence, and the colour is that of its mirror reflection in daylight. They and ε are means over polarisations. The film is free-standing and has that mean ε, and the sunlight is AM1.5G. The sphere is far smaller than the wavelength, and a value for a range is a mean over photon energy.", "The lowest plasmon is taken as the first energy at which ε₁ rises through zero with an ε₂ under 2, or under 5 if that zero is sharp. The strongest peak of energy loss can lie far higher. Over 8 eV ε₁ often grazes zero, so the plasmon can be many eV wide, and another zero could have counted. Its energy hasn't been tested against measurement."], "values": {"unscreened_plasma_energy_of_free_electrons_eV": 3.53, "least_unscreened_plasma_energy_over_polarisations_eV": 1.87, "polarisation_of_plasmon_and_onset": "along a", "lowest_plasmon_eV": 15.92, "interband_onset_eV": null, "reflectance_percent": {"450 nm": 48, "550 nm": 50, "633 nm": 52, "650 nm": 53}, "permittivity_at_633_nm": {"ε1": 2.4, "ε2": 20}, "interband_ε2": {"0.5 eV": 38, "0.75 eV": 27, "1 eV": 20, "1.25 eV": 20, "1.5 eV": 23, "2 eV": 20, "3 eV": 14, "5 eV": 9.0}, "colour_CIELAB": {"L*": 76, "a*": 1, "b*": 2, "C*": 2}, "sunlight_absorbed_by_an_opaque_piece_percent": 47, "daylight_through_a_10_nm_film_percent": 25, "width_of_hyperbolic_range_eV": 0.0, "absorption_of_a_small_sphere_in_water_um2_per_um3": {"400 to 700 nm": 15, "700 to 1350 nm": 5.3}, "mean_interband_ε2_from_800_to_2500_nm": 25}, "structure": {"cell": {"a": 3.057, "b": 10.737, "c": 8.417}, "sites": [["Ti", "4c", 0, 0.036, 0.25], ["Ti", "8f", 0, 0.3749, 0.0353], ["Al", "4c", 0, 0.7482, 0.25], ["N", "4a", 0, 0, 0]], "relaxed_in": "r²SCAN", "starting_structure": "a calculated one from the Alexandria database"}, "ground_state": {"method": "r²SCAN", "program": "dft", "energy_above_hull_meV_per_atom": 0, "magnetic_order": "none"}, "notes_on_the_results": {"notes": ["The free electrons' plasma energy is 3.53 eV (5.1 along a, 1.9 along b and 2.8 along c). The plasmon is given for light polarised along a, where the crystal conducts best. That polarisation's ε₁ first rises through zero at 1.96 eV, but with an ε₂ of 13 that is too damped to count as a plasmon. The lowest zero that is sharp, or has little loss, is the plasmon at 15.92 eV.", "For light polarised along a, the ε₂ of the transitions between bands is already over 1 at 0.3 eV, the lowest energy that is looked at, so no onset is given. A clear window, in which it stays under 1 just above the plasmon, is looked for only where the plasmon lies under 5 eV.", "At 633 nm, depending on the polarisation, it reflects 47% along a, 56% along b and 53% along c, a contrast of 9 points.", "The absorption of a small sphere of it in water has no strong, clear peak between 0.5 and 5 eV, but rises to 47 μm² per μm³ by 5 eV. The sphere's plasmon needs ε₁ near −3.5 and a small ε₂.", "From 0.3 eV, the lowest energy that is looked at, to 1.96 eV, ε₁ is negative for one polarisation and positive for another, and that is the widest of several such stretches. But to count as hyperbolic it has to be larger in size than ε₂ in both, and no such range is 0.05 eV wide. Within that stretch it comes nearest at 0.99 eV, where ε is −11 + 19i along a, 14 + 26i along b and 4.8 + 20i along c."]}, "run_times": {"this_property": ["r²SCAN single point with independent-particle optics (10 atoms, 432 k-points, 74 empty bands): 49 min on 4 vCPUs (AMD EPYC)."]}}